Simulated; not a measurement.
{"formula": "Tl3PbI5", "space_group": "P2_12_12_1", "property": "band gap", "method": {"name": "HSE06, without phonons or spin–orbit coupling, but for the values that name the coupling", "program": "dft", "known_error": "In our tests on ten halides of Tl or Pb, HSE06 without spin–orbit coupling missed the measured gap by 0.3 eV on average, either way."}, "notes": ["HSE06's band edges were sought on its k-mesh, at points where the ground state's bands lie at or near their edges, and where its own levels pointed to a narrower gap. So a place that symmetry doesn't fix is usually taken from those bands, and is only rough.", "The change that spin–orbit coupling makes to the gap is from HSE06 made self-consistent with it.", "HSE06's band edges weren't searched for again with the coupling, so its gap with that may really be narrower.", "In our tests on five halides of Tl or Pb, HSE06's gap with the coupling was 0.4 to 1.0 eV narrower than the measured one.", "Coordinates of k are in the reciprocal axes of the conventional cell."], "caution": "The crystal's structure or ground state is in some doubt; see the notes after the results.", "values": {"band_gap_eV": 3.17, "gap_type": "indirect", "valence_top_at": "near k = (0.29, 0.37, 0)", "conduction_bottom_at": "Γ", "least_direct_gap_eV": 3.22, "least_direct_gap_at": "near k = (0.29, 0.37, 0)", "band_gap_with_spin_orbit_eV": 2.51, "gap_type_with_spin_orbit": "direct, or nearly so", "least_direct_gap_with_spin_orbit_eV": 2.51}, "structure": {"cell": {"a": 8.891, "b": 9.638, "c": 16.125}, "sites": [["Tl", "4a", 0.059, 0.0944, 0.2877], ["Tl", "4a", 0.075, 0.1711, 0.9747], ["Tl", "4a", 0.2182, 0.7026, 0.0554], ["Pb", "4a", 0.0733, 0.5446, 0.7947], ["I", "4a", 0.0862, 0.9979, 0.5235], ["I", "4a", 0.083, 0.8537, 0.8669], ["I", "4a", 0.0955, 0.4432, 0.3912], ["I", "4a", 0.2337, 0.2118, 0.7766], ["I", "4a", 0.2284, 0.3445, 0.1472]], "relaxed_in": "r²SCAN+rVV10", "starting_structure": "a calculated one from the Materials Project"}, "ground_state": {"method": "r²SCAN+rVV10", "program": "dft", "energy_above_hull_meV_per_atom": 4, "band_gap_eV": 2.8, "band_gap_with_spin_orbit_eV": 2.17, "magnetic_order": "none"}, "notes_on_the_results": {"notes": ["The remaining notes are on the crystal's structure and ground state.", "The ground state's band edges weren't searched for again with spin–orbit coupling, so its gap with that may be too wide."]}, "run_times": {"this_property": ["HSE06 single point with band energies, 2 runs (36 atoms, 4 k-points): 2.2 min (bands at 3 k-points) and 6.8 min (bands at 9 k-points) on 32 vCPUs (Intel Xeon).", "HSE06+SOC single point with band energies (36 atoms, 4 k-points, bands at 3 k-points): 15 min on 32 vCPUs (Intel Xeon).", "Together these used 13 vCPU-hours."]}}